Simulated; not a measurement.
{"formula": "Ti3C", "space_group": "Immm", "property": "optical response and colour of a metal", "method": {"name": "r²SCAN", "program": "dft", "known_error": "In our tests on 21 metals, its reflectance near 633 nm missed the measured one by 4 percentage points in the median, but by 19 to 28 in copper, TiN and AuAl₂, and in an earlier test by 38 in VN."}, "notes": ["The spectrum is that of independent particles, without local fields or spin–orbit coupling. The free electrons' damping isn't calculated, but taken as 0.1 eV. The transitions between bands are smeared by 0.1 eV, and their lifetimes, which would smooth peaks and dips, are left out.", "A reflectance is a flat surface's at normal incidence, and the colour is that of its mirror reflection in daylight. They and ε are means over polarisations. The film is free-standing and has that mean ε, and the sunlight is AM1.5G. The sphere is far smaller than the wavelength, and a value for a range is a mean over photon energy.", "The lowest plasmon is taken as the first energy at which ε₁ rises through zero with an ε₂ under 2, or under 5 if that zero is sharp. The strongest peak of energy loss can lie far higher. Over 8 eV ε₁ often grazes zero, so the plasmon can be many eV wide, and another zero could have counted. Its energy hasn't been tested against measurement."], "values": {"unscreened_plasma_energy_of_free_electrons_eV": 3.5, "least_unscreened_plasma_energy_over_polarisations_eV": 3.03, "polarisation_of_plasmon_and_onset": "along a", "lowest_plasmon_eV": 14.99, "interband_onset_eV": null, "reflectance_percent": {"450 nm": 45, "550 nm": 47, "633 nm": 48, "650 nm": 48}, "permittivity_at_633_nm": {"ε1": 3.6, "ε2": 18}, "interband_ε2": {"0.5 eV": 27, "0.75 eV": 23, "1 eV": 28, "1.25 eV": 25, "1.5 eV": 22, "2 eV": 17, "3 eV": 13, "5 eV": 9.3}, "colour_CIELAB": {"L*": 75, "a*": 0, "b*": 3, "C*": 3}, "sunlight_absorbed_by_an_opaque_piece_percent": 48, "daylight_through_a_10_nm_film_percent": 27, "width_of_hyperbolic_range_eV": 0.0, "absorption_of_a_small_sphere_in_water_um2_per_um3": {"400 to 700 nm": 15, "700 to 1350 nm": 5.9}, "mean_interband_ε2_from_800_to_2500_nm": 25}, "structure": {"cell": {"a": 3.083, "b": 4.171, "c": 9.084}, "sites": [["Ti", "2a", 0, 0, 0], ["Ti", "4i", 0, 0, 0.343], ["C", "2d", 0.5, 0, 0.5]], "relaxed_in": "r²SCAN", "starting_structure": "a calculated one from the Open Quantum Materials Database"}, "ground_state": {"method": "r²SCAN", "program": "dft", "energy_above_hull_meV_per_atom": 80, "magnetic_order": "none"}, "notes_on_the_results": {"notes": ["The DFT code found the electrons' ground state again for the spectrum, with its own PAW datasets, at the structure that an earlier build had relaxed. The spectrum's ε₁ includes, at each photon energy, the part from the empty bands above those that are summed, and from the atoms' cores where their datasets allow that.", "The free electrons' plasma energy is 3.50 eV (4.3 along a, 3.0 along b and 3.0 along c). The plasmon is given for light polarised along a, where the crystal conducts best. That polarisation's ε₁ first rises through zero at 1.51 eV, but with an ε₂ of 13 that is too damped to count as a plasmon. The lowest zero that is sharp, or has little loss, is the plasmon at 14.99 eV.", "Up to 8 eV, the mean ε₂ of the transitions between bands has a local peak of 28 at 1.0 eV. For light polarised along a, the ε₂ of the transitions between bands is already over 1 at 0.3 eV, the lowest energy that is looked at, so no onset is given. A clear window, in which it stays under 1 just above the plasmon, is looked for only where the plasmon lies under 5 eV.", "At 633 nm, depending on the polarisation, it reflects 43% along a, 50% along b and 52% along c, a contrast of 10 points by the unrounded values.", "The absorption of a small sphere of it in water has no strong, clear peak between 0.5 and 5 eV, but rises to 58 μm² per μm³ by 5 eV. The sphere's plasmon needs ε₁ near −3.5 and a small ε₂.", "From 3.57 eV to 4.69 eV, ε₁ is negative for one polarisation and positive for another, and that is the widest of several such stretches. But to count as hyperbolic it has to be larger in size than ε₂ in both, and no such range is 0.05 eV wide. Within that stretch it comes nearest at 4.23 eV, where ε is −1.9 + 11i along a, 2.0 + 12i along b and 2.1 + 13i along c.", "ε₁ only grazes zero at the plasmon of 14.99 eV, so a small change in ε₁ would remove that crossing. At energies just above the plasmon it stays under 0.01, and it turns negative again at 15.05 eV. Its widest positive stretch after that is from 19.10 eV to the spectrum's end, at 24.00 eV."]}, "run_times": {"this_property": ["r²SCAN single point with independent-particle optics (4 atoms, 1,125 k-points, 35 empty bands, k·p interpolation between the k-points): 20 s on 16 vCPUs (Intel Xeon)."]}}